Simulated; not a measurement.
{"material": "amorphous TiO₂", "nominal_atomic_percent": {"O": 66.67, "Ti": 33.33}, "how_its_cells_were_made": "The learned potential PET-MAD-S 1.6 cooled 6 melts of about 99 atoms (starting temperature 2800 to 3200 K) at 62 to 70 K/ps, with its pressure corrected to DFT's, to 45% of their starting temperature, and then to 300 K in a few ps. VASP, in r²SCAN+rVV10 without spin, then relaxed each glass's atoms and volume at 0 K. Springs kept the hot anions from pairing. So fast a quench leaves more disorder than a real glass has, and the composition may really crystallise or unmix.", "cell": "Number 3 of 6. One cell's values scatter about the glass's.", "atoms_in_the_cell": {"O": 66, "Ti": 33}, "structure": {"method": "A learned potential's quench, last relaxed in r²SCAN+rVV10 by our DFT code.", "cubic_cell_side_angstrom": 10.385, "positions_angstrom": {"O": [[7.88, 8.43, 6.26], [8.04, 9.79, 2.67], [9.08, 8.95, 0.15], [3.92, 0.85, 5.38], [3.99, 2.89, 0.83], [0.54, 4.22, 2.04], [7.87, 2.84, 6.31], [2.91, 8.81, 2.48], [2.78, 1.34, 2.73], [0.37, 9.18, 1.89], [3.73, 8.34, 5.13], [4.9, 9.61, 7.74], [7.2, 6.54, 8.01], [10.18, 0.58, 9.85], [1.2, 10.08, 4.11], [7.79, 1.1, 0.91], [9.32, 1.37, 4.76], [8.51, 3.8, 1.14], [1.56, 2.76, 0.24], [1.69, 5.22, 5.59], [0.22, 1.25, 2.14], [7.31, 9.43, 8.81], [6.42, 2.93, 10.06], [1.1, 8.15, 5.78], [9.46, 8.27, 4.38], [6.03, 4.57, 2.16], [6.26, 7.99, 4.37], [10.09, 3.62, 6.08], [5.66, 1.68, 8.0], [4.84, 6.85, 2.46], [3.7, 5.18, 9.24], [1.47, 3.27, 4.08], [6.3, 1.8, 2.82], [4.91, 6.38, 6.83], [7.95, 6.47, 2.3], [6.94, 0.3, 5.05], [4.84, 7.59, 9.4], [9.45, 6.13, 0.1], [8.48, 4.14, 8.59], [5.25, 0.36, 0.16], [5.64, 2.79, 5.11], [6.93, 5.31, 5.47], [4.2, 5.46, 4.76], [2.05, 6.88, 3.95], [6.45, 5.73, 10.32], [3.98, 3.24, 3.34], [2.77, 5.02, 2.19], [0.72, 2.37, 7.91], [8.15, 3.5, 3.79], [1.61, 7.45, 10.19], [9.79, 5.4, 3.98], [9.29, 6.08, 6.52], [6.34, 8.61, 0.99], [2.55, 7.06, 7.5], [10.06, 10.15, 6.92], [1.25, 1.53, 5.75], [0.32, 6.81, 2.25], [9.72, 7.98, 8.26], [3.43, 3.51, 6.55], [8.47, 1.33, 8.13], [2.29, 0.1, 0.14], [2.42, 10.24, 7.51], [5.08, 10.12, 3.05], [3.31, 1.8, 8.72], [5.88, 4.21, 7.74], [0.65, 5.29, 8.49]], "Ti": [[9.37, 0.18, 1.18], [1.38, 10.01, 6.14], [1.63, 3.45, 6.14], [9.24, 5.72, 8.57], [2.02, 10.24, 1.84], [4.43, 5.02, 2.99], [4.14, 0.74, 7.24], [1.22, 5.21, 3.6], [9.05, 9.76, 8.73], [2.42, 3.15, 1.86], [9.68, 7.83, 6.4], [6.5, 10.33, 1.75], [5.06, 4.27, 6.1], [7.18, 2.79, 8.23], [5.61, 9.2, 9.39], [4.75, 2.02, 9.86], [6.95, 3.12, 1.47], [5.38, 5.9, 8.84], [4.44, 8.41, 3.49], [9.38, 5.22, 1.89], [7.33, 2.04, 4.65], [6.65, 6.9, 6.35], [0.75, 8.23, 3.63], [1.49, 1.5, 9.41], [6.46, 6.72, 1.42], [8.68, 4.55, 5.22], [4.5, 1.54, 3.8], [2.97, 6.77, 5.78], [2.18, 6.16, 8.99], [9.67, 1.84, 6.77], [7.65, 9.11, 4.46], [0.55, 1.53, 3.95], [0.06, 7.67, 0.6]]}}, "density": {"method": "The volume that VASP's r²SCAN+rVV10 gave after the learned potential's quench.", "known_error": "It was 4% from the measured density (root mean square) in 45 oxide glasses and dense films.", "g_per_cm3": 3.91}, "thermal_conductivity": {"method": "Calculated by the harmonic theory of Allen and Feldman, in r²SCAN+rVV10 without spin, by our plane-wave PAW DFT code. That relaxed the cell's atoms again at its volume, to 0.003 eV/Å, and found its force constants by perturbation theory, at 500 eV and Γ. They were interpolated to 4×4×4 wavevectors, with the long-ranged forces of the Born charges. A mode's diffusivity sums its couplings to the others by the heat flux, and we gave that sum's delta function a Gaussian's standard deviation of 1.2 meV, which is four spacings of the lower half of the modes. The modes have Bose–Einstein statistics, and the structure is frozen at every temperature. Anharmonicity, the long free paths of sound waves, any electrons' heat and a film's interfaces are left out.", "known_error": "It usually reads low, and it failed its check on films. For about 55 bulk oxide glasses at room temperature, it gave a median 0.8 of the measured value, and 0.65 to 1.1 for eight in ten. About a quarter of those were measured as diffusivities, which we multiplied by our own heat capacities. For 19 oxide and nitride films the median was 0.8 too, but that range was 0.5 to 1.6, and it predicted the changes between one laboratory's films no better than assuming none. In–Zn and In–Ga–Zn oxides read 0.45 to 0.75, and no oxide of Hf or Zr could be checked. Other temperatures are nearly unchecked, and the cold values can be much lower still, as Si₃N₄'s was at 100 K.", "at_300_k_w_per_m_k": 1.17, "along_x_y_and_z_at_300_k_w_per_m_k": [1.27, 1.14, 1.11], "by_temperature_w_per_m_k": {"100 K": 0.525, "150 K": 0.77, "200 K": 0.949, "250 K": 1.08, "300 K": 1.17, "400 K": 1.29, "500 K": 1.36, "600 K": 1.4}}, "dielectric_response": {"method": "Perturbation theory in r²SCAN+rVV10 by our DFT code, on a shifted 2×2×2 mesh, with the ions' part from the harmonic modes at Γ. One soft mode can dominate that part in a cell.", "known_error": "These weren't themselves checked against measurements. In 356 oxide cells both constants were a median 2% above those of a method in VASP, whose static constant erred by about 25% against measured oxides. That one was 1.6 to 1.8 times too high for five of nine films with much La or Zr, and only 0.4 to 0.6 of the four highest measured constants, those of Nb₂O₅, SrTa₂O₆, LaLuO₃ and a bismuth borate.", "electronic_dielectric_constant": 5.65, "static_dielectric_constant": 34.5, "mean_born_charges_e": {"O": -2.66, "Ti": 5.33}}, "run_times": ["r²SCAN+rVV10 relaxation, perturbation theory with a field and Allen–Feldman sums in our DFT code (99 atoms): 470 s on 16 vCPUs (AMD EPYC)."]}